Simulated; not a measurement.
{"material": "amorphous SiO₂/largely crystalline HfO₂ with an oxide layer of 75% Mg and 25% Pr", "family": "dipole layers between amorphous silica and largely crystalline hafnia", "design": {"dopant": "Mg", "codopant": "Pr", "share": 25}, "added_cations_1e14_per_cm2": {"Mg": 5.44, "Pr": 1.81}, "method": "Learned potentials made this structure. NEP89 quenched the two films, and PET-MAD relaxed them, and then, with every mass set to 25 u, melted the middle of the stack at 5000 K, held it at 3200 K for 4.5 ps, cooled it to 1400 K in 9 ps and then to 100 K, and relaxed it. r²SCAN in our DFT code at 500 eV (PAW, Γ point, dipole correction) then relaxed it for up to 12 steps, towards 0.12 eV/Å. Atoms tagged 0 stayed where the potentials put them, and those tagged 2 moved as one body. The undoped stacks' and crystalline oxides' values were calculated beforehand in our DFT code, with the same PAW files. A threshold shift is the vacuum step of a blank, which is the same stack with a layer of HfO₂, less this stack's. The learned potential is poor for open 4f shells, so it melted La in place of Pr, and only the DFT relaxation tells the two apart. There Pr is trivalent, with its 4f electrons held in the core, so their levels are left out of the gap.", "check_against_measurements": "This method missed its check: for six elements, differences between mean shifts were 0.32 V off, where 0.25 was allowed and predicting no change gives 0.44. That supports a large change's direction, and not its size. The other quantities are unchecked. No measured shift was compared for Pr.", "limits": "There is no silicon channel, gate metal or fixed charge, and the layer was put at the interface by hand. The potentials have no explicit long-range electrostatics. PET-MAD's energies favour large dipoles more than r²SCAN's do, so it probably exaggerates differences between layers. The slab's free faces can set its gap. The melt's height is fixed by an assumed volume for each oxide, which the added thickness mostly repeats.", "note": "This is one small glass. Its step scatters from glass to glass by 0.6 to 1.2 V, depending on the layer, so only the mean of many is a prediction. A state's shares are as our DFT code divides it among the atoms, and another division would give other shares.", "caution": "Some of these results are doubtful; see the notes after them.", "zero_of_the_shifts": "The blank only adds HfO₂ to HfO₂, which should shift nothing, yet its vacuum step lies 0.26 ± 0.05 V from that of the stack with no layer, for an unknown cause. So the zero of these shifts is unsure by about that much, and those from the blank were mostly more negative than the measured ones.", "threshold_shift_of_all_cells_V": {"mean": -0.412, "standard_error": 0.072, "cells": 128, "mean_from_the_stack_with_no_layer": -0.147}, "r2SCAN": {"vacuum_step_hafnia_less_silica_eV": -1.947, "slab_gap_eV": 3.624, "highest_filled_state_shares": {"Si": 0.04, "O": 0.94, "Hf": 0.0, "Mg": 0.02, "Pr": 0.0}, "lowest_empty_state_shares": {"Si": 0.0, "O": 0.39, "Hf": 0.61, "Mg": 0.0, "Pr": 0.0}, "threshold_shift_V": 0.706, "largest_force_left_eV_per_angstrom": 0.119, "dopants": {"Mg": {"effective_coordination_number": 4.16, "oxygen_bond_angstrom": 2.023, "share_of_its_oxygens_on_Si": 0.5, "share_of_its_oxygens_on_Hf": 0.59}, "Pr": {"effective_coordination_number": 5.43, "oxygen_bond_angstrom": 2.4, "share_of_its_oxygens_on_Si": 0.67, "share_of_its_oxygens_on_Hf": 0.33}}, "Si_O_Si_bridges": 40, "oxygens_on_one_Si": 16, "O_O_bonds": 0}, "structure_from_the_learned_potentials": {"cell_angstrom": [10.5, 10.5, 28.0], "elements": "Si Si O O O O Si Si O Si Si Si O O Si O O O O O Si Si Si O Si Si O O Si Si O Si O O O O O Si Si O O O O O O O O O O O Si O Si O O O Si O O O Si O O O O O O O O Si Si O O O O O Hf Hf Hf O O O Hf O O O O O Hf O Hf O Hf O O O O Hf O O Hf O Hf Hf Hf O O Hf Hf O Hf O O O O O Hf O O O O O Hf Hf Hf O Hf O Hf O O O O O O Hf O O O O O Hf O Hf Mg Mg O Pr O Mg O Mg O O O Pr O Mg O O Mg", "tags": "11101110100010000010101010011111000100001110011001001010010111100110010111211111121212222121212112221222111211222212111221212112221111222222112111111111111111111", "positions_angstrom": [[0.24, 3.021, 14.016], [8.573, 0.639, 8.965], [2.287, 5.837, 9.414], [2.651, 1.291, 7.025], [5.532, 7.748, 12.273], [6.166, 4.591, 14.386], [2.462, 4.404, 12.39], [8.625, 1.405, 5.916], [9.59, 2.066, 13.354], [2.862, 2.906, 6.956], [1.826, 6.92, 8.308], [10.411, 3.842, 5.866], [2.907, 8.124, 12.959], [6.499, 3.457, 7.189], [7.624, 4.631, 7.233], [4.256, 3.054, 6.034], [7.015, 5.874, 6.409], [8.949, 10.359, 5.493], [9.816, 10.102, 9.012], [7.37, 8.236, 5.367], [4.634, 4.255, 14.734], [3.783, 0.12, 7.063], [3.457, 4.701, 9.538], [3.461, 9.398, 6.031], [0.37, 9.272, 9.878], [7.291, 8.768, 8.574], [8.755, 1.414, 7.559], [0.099, 7.676, 13.42], [9.471, 8.441, 12.445], [6.541, 4.711, 9.897], [6.519, 1.091, 13.621], [4.366, 8.897, 12.811], [2.096, 7.242, 5.162], [6.136, 8.044, 7.683], [7.091, 1.838, 5.429], [3.115, 4.006, 10.967], [9.135, 4.276, 6.778], [0.604, 6.722, 5.65], [6.324, 7.329, 6.22], [3.176, 3.6, 8.414], [4.885, 9.271, 14.281], [1.206, 2.107, 15.084], [8.604, 1.318, 10.422], [7.843, 4.937, 8.797], [9.776, 2.42, 5.284], [1.23, 10.409, 10.597], [1.359, 8.278, 9.071], [1.421, 3.504, 6.449], [3.222, 7.095, 7.485], [8.091, 7.538, 12.56], [3.409, 7.758, 6.007], [8.639, 8.682, 7.614], [6.892, 7.314, 11.439], [4.869, 7.239, 5.498], [6.398, 3.227, 10.465], [10.0, 7.893, 5.384], [8.78, 8.806, 5.966], [1.252, 3.398, 12.777], [7.026, 10.352, 8.821], [4.367, 10.038, 11.673], [1.721, 7.125, 13.418], [2.078, 9.868, 15.444], [6.878, 5.754, 11.114], [5.224, 0.85, 6.838], [3.758, 9.966, 8.524], [9.021, 9.96, 12.75], [5.013, 5.19, 9.409], [0.204, 5.249, 5.029], [0.657, 6.54, 7.267], [1.014, 0.336, 14.727], [5.748, 2.313, 6.317], [1.189, 0.299, 13.171], [10.013, 4.314, 14.664], [3.973, 2.73, 18.403], [8.032, 2.532, 22.966], [6.267, 0.81, 17.208], [7.477, 9.494, 17.477], [5.312, 4.336, 18.824], [4.934, 7.754, 18.749], [4.234, 2.838, 15.479], [8.765, 8.146, 18.078], [2.782, 6.036, 22.959], [10.468, 7.552, 18.819], [10.473, 2.534, 22.908], [10.05, 0.05, 15.358], [8.034, 6.03, 22.961], [2.775, 9.535, 22.963], [10.427, 7.787, 20.952], [9.178, 7.783, 22.538], [3.699, 7.965, 17.043], [6.591, 9.531, 21.438], [1.237, 2.542, 19.406], [9.179, 0.78, 22.54], [9.475, 2.858, 18.35], [7.704, 4.278, 21.149], [7.414, 9.604, 15.47], [0.865, 9.531, 19.15], [3.925, 0.782, 22.539], [5.178, 0.781, 20.954], [7.707, 0.779, 21.152], [2.718, 2.39, 16.816], [5.178, 7.78, 20.952], [3.926, 7.784, 22.535], [3.928, 4.283, 22.54], [10.498, 0.986, 18.847], [6.28, 9.537, 19.211], [1.768, 4.288, 17.187], [1.342, 6.036, 21.432], [8.358, 0.664, 14.456], [8.209, 6.216, 15.625], [6.592, 6.03, 21.437], [7.706, 7.783, 21.15], [5.178, 4.282, 20.955], [10.429, 0.782, 20.953], [1.175, 7.693, 17.237], [10.474, 6.035, 22.906], [2.666, 6.226, 16.814], [3.818, 0.584, 16.921], [4.198, 5.553, 15.659], [2.456, 7.787, 21.144], [2.457, 0.786, 21.147], [6.295, 7.72, 17.243], [6.591, 2.528, 21.439], [7.67, 2.348, 17.638], [1.339, 9.536, 21.433], [8.689, 0.484, 18.153], [4.903, 0.768, 18.738], [10.47, 9.536, 22.908], [1.342, 2.535, 21.435], [2.78, 2.535, 22.964], [1.384, 0.94, 17.445], [10.077, 8.331, 10.954], [9.531, 5.713, 18.306], [6.368, 2.445, 19.32], [5.216, 9.531, 22.906], [9.179, 4.28, 22.536], [5.222, 2.531, 22.912], [5.224, 6.035, 22.912], [8.027, 9.532, 22.971], [2.456, 4.285, 21.149], [6.378, 6.095, 19.333], [0.372, 4.316, 18.775], [10.428, 4.281, 20.95], [2.343, 9.525, 17.392], [3.083, 10.107, 10.225], [7.748, 6.22, 17.694], [8.06, 2.314, 15.69], [6.394, 1.223, 11.381], [3.973, 5.841, 18.443], [10.1, 6.257, 15.045], [6.802, 4.235, 17.427], [7.947, 4.242, 15.126], [3.685, 4.322, 13.421], [3.746, 9.558, 18.996], [7.247, 8.152, 10.091], [6.219, 7.22, 14.93], [1.675, 6.513, 14.929], [5.272, 0.526, 15.264], [1.81, 5.895, 12.366], [1.316, 6.044, 19.367], [10.382, 0.86, 11.877]]}, "structure_after_r2SCAN": {"cell_angstrom": [10.5, 10.5, 28.0], "elements": "Si Si O O O O Si Si O Si Si Si O O Si O O O O O Si Si Si O Si Si O O Si Si O Si O O O O O Si Si O O O O O O O O O O O Si O Si O O O Si O O O Si O O O O O O O O Si Si O O O O O Hf Hf Hf O O O Hf O O O O O Hf O Hf O Hf O O O O Hf O O Hf O Hf Hf Hf O O Hf Hf O Hf O O O O O Hf O O O O O Hf Hf Hf O Hf O Hf O O O O O O Hf O O O O O Hf O Hf Mg Mg O Pr O Mg O Mg O O O Pr O Mg O O Mg", "tags": "11101110100010000010101010011111000100001110011001001010010111100110010111211111121212222121212112221222111211222212111221212112221111222222112111111111111111111", "positions_angstrom": [[0.748, 3.202, 14.046], [8.567, 0.643, 8.961], [2.309, 5.84, 9.402], [2.651, 1.291, 7.025], [5.779, 7.821, 12.281], [6.727, 4.944, 14.283], [2.925, 4.632, 12.358], [8.625, 1.405, 5.916], [10.143, 2.236, 13.295], [2.862, 2.906, 6.956], [1.826, 6.92, 8.308], [10.411, 3.842, 5.866], [3.211, 8.385, 12.954], [6.499, 3.457, 7.189], [7.624, 4.631, 7.233], [4.256, 3.054, 6.034], [7.015, 5.874, 6.409], [8.949, 10.359, 5.493], [9.844, 10.146, 9.051], [7.37, 8.236, 5.367], [5.174, 4.682, 14.575], [3.783, 0.12, 7.063], [3.545, 4.764, 9.455], [3.461, 9.398, 6.031], [0.452, 9.304, 9.826], [7.291, 8.768, 8.574], [8.755, 1.414, 7.559], [0.448, 7.765, 13.371], [9.771, 8.488, 12.421], [6.561, 4.792, 9.885], [7.022, 1.272, 13.617], [4.708, 9.038, 12.798], [2.096, 7.242, 5.162], [6.136, 8.044, 7.683], [7.091, 1.838, 5.429], [3.371, 4.102, 10.918], [9.135, 4.276, 6.778], [0.604, 6.722, 5.65], [6.324, 7.329, 6.22], [3.176, 3.6, 8.414], [5.351, 9.425, 14.21], [1.709, 2.293, 15.099], [8.564, 1.385, 10.374], [7.843, 4.937, 8.797], [9.776, 2.42, 5.284], [1.375, 10.39, 10.562], [1.382, 8.318, 8.968], [1.421, 3.504, 6.449], [3.222, 7.095, 7.485], [8.325, 7.655, 12.558], [3.409, 7.758, 6.007], [8.639, 8.682, 7.614], [7.107, 7.354, 11.439], [4.869, 7.239, 5.498], [6.325, 3.339, 10.471], [10.0, 7.893, 5.384], [8.78, 8.806, 5.966], [1.788, 3.64, 12.888], [7.026, 10.352, 8.821], [4.69, 10.157, 11.629], [2.095, 7.305, 13.386], [2.661, 10.129, 15.417], [6.998, 5.804, 11.107], [5.224, 0.85, 6.838], [3.758, 9.966, 8.524], [9.493, 10.045, 12.739], [5.082, 5.315, 9.297], [0.204, 5.249, 5.029], [0.657, 6.54, 7.267], [1.568, 0.565, 14.701], [5.748, 2.313, 6.317], [1.789, 0.529, 13.141], [10.492, 4.463, 14.713], [4.737, 2.984, 18.354], [8.834, 2.81, 22.869], [7.001, 1.054, 17.18], [8.211, 9.746, 17.404], [6.092, 4.602, 18.717], [5.677, 8.023, 18.663], [4.732, 3.389, 15.461], [9.504, 8.404, 18.008], [3.584, 6.315, 22.862], [11.223, 7.842, 18.726], [11.276, 2.813, 22.811], [10.581, 0.228, 15.282], [8.836, 6.309, 22.864], [3.578, 9.814, 22.866], [11.23, 8.066, 20.855], [9.981, 8.062, 22.441], [4.413, 8.244, 17.005], [7.394, 9.81, 21.341], [2.019, 2.831, 19.3], [9.982, 1.059, 22.443], [10.214, 3.124, 18.297], [8.507, 4.557, 21.052], [7.886, 9.858, 15.402], [1.634, 9.801, 19.08], [4.728, 1.061, 22.442], [5.98, 1.06, 20.857], [8.509, 1.058, 21.055], [3.425, 2.69, 16.8], [5.981, 8.059, 20.854], [4.728, 8.063, 22.438], [4.73, 4.562, 22.443], [11.236, 1.272, 18.77], [7.067, 9.79, 19.141], [2.499, 4.584, 17.12], [2.145, 6.315, 21.335], [8.886, 0.887, 14.35], [8.776, 6.478, 15.574], [7.394, 6.309, 21.34], [8.508, 8.061, 21.053], [5.98, 4.56, 20.858], [11.232, 1.061, 20.856], [1.914, 8.005, 17.161], [11.277, 6.314, 22.808], [3.34, 6.531, 16.724], [4.548, 0.874, 16.807], [4.775, 6.077, 15.378], [3.258, 8.065, 21.047], [3.259, 1.064, 21.05], [7.008, 7.996, 17.176], [7.393, 2.807, 21.342], [8.422, 2.573, 17.553], [2.142, 9.815, 21.336], [9.447, 0.74, 18.049], [5.649, 1.05, 18.673], [11.272, 9.815, 22.811], [2.145, 2.813, 21.338], [3.583, 2.814, 22.867], [2.107, 1.204, 17.394], [10.243, 8.301, 10.902], [10.333, 6.0, 18.073], [7.154, 2.732, 19.237], [6.019, 9.81, 22.809], [9.981, 4.558, 22.439], [6.025, 2.81, 22.815], [6.027, 6.314, 22.814], [8.83, 9.81, 22.874], [3.259, 4.563, 21.052], [7.162, 6.345, 19.238], [1.113, 4.595, 18.677], [11.231, 4.559, 20.853], [3.072, 9.815, 17.324], [3.259, 10.136, 10.284], [8.484, 6.517, 17.59], [8.661, 2.524, 15.601], [6.519, 1.359, 11.402], [4.763, 6.078, 18.268], [10.64, 6.376, 15.109], [7.541, 4.472, 17.289], [8.428, 4.498, 15.145], [4.267, 4.636, 13.237], [4.52, 9.856, 18.928], [7.396, 8.17, 10.08], [6.803, 7.493, 14.844], [2.133, 6.709, 14.901], [5.979, 0.516, 15.232], [2.259, 6.113, 12.309], [2.071, 6.326, 19.268], [10.883, 0.915, 11.932]]}, "notes_on_the_results": {"known_limit": "Where our DFT code holds a lanthanide's 4f shell in the core, it uses pslibrary's PAW files with an added f projector. That projector was set by agreement with VASP, so a repeat in VASP isn't wholly independent. "}, "run_times": ["melt and quench of 2 cells with the learned potential PET-MAD, 64 runs (161 atoms): 2,188 to 4,863 s each on 4 vCPUs (AMD EPYC, Intel Xeon).", "r²SCAN relaxation in our DFT code, 128 runs (161 atoms): 121 to 919 s each on 16 vCPUs (AMD EPYC, Intel Xeon).", "HSE06 single point in our DFT code, 4 runs (161 atoms): 596 to 662 s each on 16 vCPUs (AMD EPYC)."]}